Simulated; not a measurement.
{"formula": "K2Al2Sb2O7", "space_group": "P-3m1", "property": "Mössbauer parameters", "of": {"nucleus": "121Sb"}, "method": {"name": "r²SCAN", "program": "dft", "known_error": "In our tests its isomer shifts missed 16 measured ones by 0.5 mm/s on average, and its quadrupole couplings missed 83 measured ones of various elements, three of them Sb's, by 10% in the median."}, "notes": ["The parameters are for atoms at rest. Velocities are for the γ ray of 37.13 keV. The coupling is eQVzz, for the ground level's tabulated quadrupole moment Q of −543 mb (Stone, IAEA, INDC(NDS)-0833, 2021).", "The isomer shift is against InSb, from the density at the nucleus by a straight line that is fitted to the measured shifts of 16 sites. In our tests that line put InSb itself at +0.47 mm/s, and not at zero. How well it ranks similar crystals hasn't been tested.", "Spin–orbit coupling is left out, which can move the gradients at and beside Sb. In our tests it moved some heavy elements' by next to nothing, and Bi's in Bi₂Se₃ by over half.", "The remaining notes are on the crystal's structure and ground state.", "The gap in r²SCAN is typically 20 to 30% too narrow, by our tests."], "values": {"sites": {"Sb": {"isomer_shift_mm_per_s": -0.93, "quadrupole_coupling_mm_per_s": 15.17, "Vzz_1e21_V_per_m2": -34.6, "asymmetry": 0, "Vzz_axis": "along c"}}}, "structure": {"cell": {"a": 5.654, "c": 8.046}, "sites": [["K", "2d", "1/3", "2/3", 0.4086], ["Al", "2c", 0, 0, 0.213], ["Sb", "2d", "1/3", "2/3", 0.8443], ["O", "1a", 0, 0, 0], ["O", "6i", 0.1686, 0.8314, 0.7086]], "relaxed_in": "r²SCAN", "starting_structure": "a measured one from the Crystallography Open Database"}, "ground_state": {"method": "r²SCAN", "program": "dft", "energy_above_hull_meV_per_atom": 0, "magnetic_order": "none"}, "notes_on_the_results": {"notes": ["By Löwdin's projections, Sb's valence shell holds 1.56 s and 2.01 p electrons, of which the p orbital along the axis of Vzz holds 0.93 electrons, and the two across it 0.54 each on average. These counts move charge from anions to cations, so they compare only between sites with like neighbours, and to about 0.03 electron. In our tests such counts followed large changes of a gradient, but not always those of about 10%. In a few test crystals an s electron was worth about −19 mm/s of shift, and a p electron +1."]}, "run_times": {"this_property": ["r²SCAN single point with electric field gradients (13 atoms, 240 k-points): 8 s on 4 vCPUs (AMD EPYC).", "r²SCAN single point (13 atoms, 240 k-points): 9 s on 4 vCPUs (AMD EPYC).", "Together these used 68 vCPU-seconds."]}}